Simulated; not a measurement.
{"formula": "Mg4AuBi", "space_group": "P4/mmm", "property": "orbital make-up of the electronic states", "method": {"name": "r²SCAN, with Löwdin's projections of the states", "program": "our DFT code", "known_error": "In our tests on 61 crystals, our DFT code and VASP agreed within 0.05 eV on a centre and 1 point on a share nine times in ten, but another choice of orbitals often changes a share by 10 to 60% of itself, and typically moves a centre by 0.1 eV, or by 0.3 for an early metal's d and 0.7 for a metal's p."}, "notes": ["Our DFT code projects the states on free atoms' orbitals, made orthogonal by Löwdin's method, and our own script averages over energy, so counts and shares are approximate.", "A shell's centre is the mean energy of the middle 80% of its filled states, over all its element's atoms, and its marks are the means around their 10% and 90% points. Its count includes its share of the bonds, so a formally empty shell has one too.", "Energies are from the Fermi level, and states are counted down to −12 eV, or −17 for Bi 6s and Bi 6p. A shell may have gaps between its marks, so its centre is a mean and needn't be a level. Weight in a distant band can pull a mark far out, and the centre too.", "Densities of states are of both spins, and are converged to about 5%, except beside narrow peaks and in dips. Those at the Fermi level are averaged over about 0.1 eV, so beside a steep edge they take in its tail.", "These states are calculated without spin–orbit coupling, which would split Au 5d and Bi 6p."], "caution": "Some of these results are doubtful; see the notes after them.", "structure": {"cell": {"a": 4.575, "c": 7.017}, "sites": [["Mg", "4i", 0, 0.5, 0.2207], ["Au", "1a", 0, 0, 0], ["Bi", "1d", 0.5, 0.5, 0.5]], "relaxed_in": "r²SCAN", "starting_structure": "a calculated one from the Alexandria database"}, "values": {"filled_shells": {"Au 5d": {"electrons_per_atom": 9.8, "centre_eV": -5.12, "lower_mark_eV": -5.4, "upper_mark_eV": -4.7}, "Bi 6s": {"electrons_per_atom": 1.9, "centre_eV": -11.31, "lower_mark_eV": -11.6, "upper_mark_eV": -7.8}, "Bi 6p": {"electrons_per_atom": 4.9, "centre_eV": -2.72, "lower_mark_eV": -4.4, "upper_mark_eV": -1.0}}, "states_at_the_fermi_level_per_eV_per_atom": 0.32, "mean_states_per_eV_per_atom_in_ranges_from_the_fermi_level": {"−1.5 to 0 eV": 0.39, "−0.3 to 0 eV": 0.33, "0 to 0.3 eV": 0.29, "0 to 1.5 eV": 0.22}, "shares_at_the_fermi_level_percent": {"Bi 6p": 22, "Bi 6s": 1, "Au 5d": 1, "the rest": 76}, "states_at_the_fermi_level_per_eV_per_atom_of_its_element": {"Au 5d": 0.02, "Bi 6s": 0.021, "Bi 6p": 0.41}}, "ground_state": {"method": "r²SCAN", "program": "our DFT code", "energy_above_hull_meV_per_atom": 19, "magnetic_order": "none"}, "notes_on_the_results": {"notes": ["Within 1.5 eV of the Fermi level the density of states, per eV and atom and averaged over about 0.1 eV, is highest (0.54) at −1.20 eV. It stays above half of that from −1.88 to +0.18 eV, which reaches beyond those 1.5 eV. Within 1.5 eV of the Fermi level it is lowest (0.19) at +1.10 eV.", "The rest of the states lies in shells that aren't named, such as most elements' outer s, or in no orbital, as between the atoms. At the Fermi level it is so large that the named shells are a poor description. Most metals' empty p shells aren't projected on, so their neighbours' counts and shares take in part of that weight."]}, "run_times": {"this_property": ["Our DFT code, r²SCAN single point with density of states (6 atoms, 320 k-points, 1,960-point k-mesh for the density of states): 26 s on 4 vCPUs (AMD EPYC)."]}}